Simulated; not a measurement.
{"material": "Pm-3m FeRh(100) on Fmmm Rb₂P₃(111)", "family": "metals on semiconductors and insulators", "design": {"substrate": "Rb2P3", "film": "FeRh", "fit": 1}, "method": "One abrupt interface between two stoichiometric slabs in vacuum, at 0 K, with the film strained to the substrate. Indices are on the axes of each space group's standard setting. Each crystal was relaxed beforehand in r²SCAN+rVV10 in VASP. The learned potential PET-MAD ranked its faces and endings, and with D3 chose the arrangement, and but for magnetic metals and some other magnets set the film's thinning and inner displacements and each slab's far face, which DFT holds as they are. r²SCAN+rVV10 in our DFT code (PAW, 480 eV, dipole correction) relaxed up to 6 Å on each side of the interface, and the same atoms of each slab alone, for up to three pairs of endings. The values are those of the pair with the highest work of separation less the cost of its two cuts, which is the potential's less what the bare slabs gain in DFT. Band edges are those of the unstrained bulk crystals in HSE06, plus any spin–orbit shift from r²SCAN in VASP, lined up by the atoms' potentials in each slab's middle, and followed to the interface along any field there.", "check_against_measurements": {"summary": "The barriers were compared with published measurements on 249 pairs, whatever face was measured and with a pair's two barriers related by its measured gap, and were 0.45 eV off for electrons and 0.53 for holes (root mean square), with the largest misses on wide gaps. Their differences between two substrates under one metal beat predicting none, though for electrons only narrowly without the gaps of over 5 eV, but those between two metals on one substrate didn't: they were 0.44 eV off against 0.38, though 70% of those measured at 0.2 eV or more had the right sign. The works were compared with those of 62 pairs, mostly from liquid drops on ceramics or glass and then raised by 28% (the median by which the solid metals' calculated surface energies exceed their liquids' measured surface tensions), and were 0.76 J/m² too high on average, most of all on nitrides, SiC and diamond, and their differences were worse than predicting none (1.04 against 0.54 J/m²). The dipole is unchecked. Where two metals' barriers were calculated to differ by 0.65 eV or more, the measured difference was typically a third of that, so a ranking of metals is the calculation's, and may not hold in real contacts. The 25 electron barriers that were calculated at 0.6 eV or less, with 1.5 eV or more for holes, were 0.5 eV too low on average. About a fifth of the library was added after this comparison: most of its magnets, ordered alloys and semimetals, every crystal of over 24 atoms, and those with Pr, Nd or a noble gas. Eleven electron barriers with those metals, seven of them Cr's, were then 0.77 eV off, or 0.43 without Cr on BN, which was 2.2 eV too low. Three more were stopped unfinished.", "properties": {"electron barrier": {"bar": "missed, with an error in a change of substrate of 0.63 eV, against a bar of 0.40 and 1.31 for predicting no change", "least_change_taken_as_resolved": "0.65 eV"}, "hole barrier": {"bar": "missed, with an error in a change of substrate of 0.80 eV, against a bar of 0.40 and 1.71 for predicting no change", "least_change_taken_as_resolved": "0.8 eV"}}, "failed": {"a barrier's change between two metals on one substrate": "an error of 0.44 eV, against a bar of 0.40 and 0.38 for predicting no change", "work of separation": "an error in a change of 1.04 J/m², against a bar of 0.45 and 0.54 for predicting no change"}}, "known_limit": "Against measurements of liquid metals on crystals with a gap, this method's works of separation did worse than predicting no change. They are those of ideal, clean faces, and can be many times the measured ones, above all on diamond, SiC and nitrides.", "warnings": ["r²SCAN often makes a magnetic metal's moments too large, as it may FeRh's.", "Nothing tests how far the two crystals would react in time, or whether this interface could be grown. Other faces, endings or oxygen contents can give very different values."], "caution": "Some of these results are doubtful; see the notes after them.", "substrate": {"formula": "Rb2P3", "space_group": "Fmmm", "lattice_lengths_A": [8.96, 9.588, 14.57], "face": "(111)", "cells_in_the_ending": 1, "outer_planes_before_relaxing": "Rb₂P, P₂ at 0.8 Å, P₂ at 2.5 Å", "on_the_relaxed_bare_face": "each element's outermost atom lies at a depth of 0.0 Å for P and 0.1 Å for Rb", "hse06_gap_eV": 1.36, "r2scan_rvv10_gap_without_spin_orbit_coupling_eV": 0.94, "spin_orbit_coupling_included": true, "bare_ionisation_energy_eV": 2.76, "bare_electron_affinity_eV": 1.41}, "film": {"formula": "FeRh", "space_group": "Pm-3m", "lattice_lengths_A": [2.984, 2.984, 2.984], "face": "(100)", "cells_in_the_ending": 1, "outer_planes_before_relaxing": "Rh, Fe at 1.5 Å, Rh at 3.0 Å", "on_the_relaxed_bare_face": "each element's outermost atom lies at a depth of 0.0 Å for Rh and 1.3 Å for Fe", "note": "The lattice lengths are the unstrained crystal's, and the bare levels the strained film's.", "bare_work_function_eV": 4.36}, "fit": "6 cells of FeRh(100) on 1 of Rb₂P₃(111), with [01-2] along [1-10], in 52.4 Å² and 88 atoms; the film is strained by +1.9% and −3.7% in the plane and +1.0% along its normal", "values": {"electron_barrier_eV": 0.49, "hole_barrier_eV": 0.87, "work_of_separation_J_per_m2": 1.82, "shortest_distance_across_A": 2.34, "interface_dipole_eV": 2.47}, "standard_errors": {}, "definitions": {"electron_barrier_eV": "The substrate's conduction edge less the Fermi level.", "hole_barrier_eV": "The Fermi level less the substrate's valence edge.", "work_of_separation_J_per_m2": "The energy to part the interface into two relaxed slabs, with the film still strained.", "shortest_distance_across_A": "The shortest distance between an atom of the substrate and one of the film.", "interface_dipole_eV": "How far joining raises the film's levels against the substrate's, from where a common vacuum level puts them."}, "search": ["the learned potential PET-MAD, with D3's dispersion, relaxed 32 placings of 2 pairs of endings, and has a work of separation of 1.87 J/m² for this one", "Rb₂P₃ ends, before relaxing and in one cell of its face, in Rb₂P, P₂ at 0.8 Å, P₂ at 2.5 Å", "FeRh ends, before relaxing and in one cell of its face, in Rh, Fe at 1.5 Å, Rh at 3.0 Å", "the potential has no spin, and was given V in place of Fe", "in the search, magnetic FeRh kept its bulk's structure throughout"], "other_endings": ["in the same DFT with FeRh ending in Fe, Rh at 1.5 Å, Fe at 3.0 Å, which ranks 0.37 J/m² behind: electron barrier 0.28 eV, hole barrier 1.08 eV, dipole +2.03 eV and work of separation 1.58 J/m², with a bare work function of 3.72 eV for FeRh and Fe–P nearest across (its joined cell's furthest atom, of Rb, moved 1.54 Å; less sure, for charge in r²SCAN's own bands, a rearranged joined cell and the start of a reaction or of mixing)"], "bonding": "shortest distance across 2.34 Å (Rh–P, the film's atom first); contacts within 1.17 times their covalent radii and 0.7 Å of both atoms' shortest: Rh–P 15.3 per nm² at 2.34–2.52 Å, Fe–P 1.9 per nm² at 2.79 Å", "magnetism": ["bulk FeRh is ferromagnetic, with 3.4 µB on Fe and 1.1 µB on Rh and 4.4 µB for each formula unit, which came lowest from 4 collinear starts in VASP's r²SCAN before it was relaxed, by 55 meV for each magnetic atom; longer and non-collinear orders weren't tried, and the real crystal's may differ", "in our DFT code's spheres, which differ from VASP's, its magnetic atoms nearest the interface have 3.4 µB on Fe, against 3.4 µB on Fe at the bare face; inside the slab they have 3.4 µB on Fe", "with spins started as in the bulk, the joined cell has 103.3 µB, and its parts 107.3"], "moments_of_the_structures_atoms_bohr_magnetons": [-0.0, -0.0, -0.0, 0.0, 0.0, -0.0, -0.0, 0.0, 0.0, -0.0, -0.0, 0.0, -0.0, -0.0, -0.0, 0.0, -0.0, 0.0, -0.0, -0.0, -0.0, 0.0, -0.0, -0.0, -0.0, -0.0, -0.0, 0.0, 0.0, -0.0, -0.0, -0.0, -0.0, -0.02, 0.01, -0.04, -0.0, 0.0, -0.04, 0.0, 3.37, 1.02, 3.42, 1.09, 3.43, 1.09, 3.42, 0.8, 3.36, 1.02, 3.41, 1.09, 3.42, 1.08, 3.36, 0.55, 3.36, 1.02, 3.42, 1.09, 3.43, 1.07, 3.41, 0.5, 3.37, 1.02, 3.41, 1.09, 3.42, 1.09, 3.4, 0.73, 3.36, 1.02, 3.42, 1.09, 3.43, 1.11, 3.41, 0.81, 3.36, 1.02, 3.41, 1.09, 3.42, 1.09, 3.38, 0.73], "structure": {"cell_A": [[6.562, 0.0, 0.0], [3.059, 7.987, 0.0], [0.0, 0.0, 48.0]], "symbols": "Rb P Rb P P P P Rb P Rb Rb P Rb P P P P Rb P Rb Rb P Rb P P P P Rb P Rb Rb P Rb P P P P Rb P Rb Fe Rh Fe Rh Fe Rh Fe Rh Fe Rh Fe Rh Fe Rh Fe Rh Fe Rh Fe Rh Fe Rh Fe Rh Fe Rh Fe Rh Fe Rh Fe Rh Fe Rh Fe Rh Fe Rh Fe Rh Fe Rh Fe Rh Fe Rh Fe Rh", "substrate_atoms": 40, "positions_from_the_learned_potential_A": [[3.23, 2.04, 6.99], [6.48, 0.91, 6.98], [5.07, 6.06, 7.29], [8.32, 7.36, 7.84], [6.44, 2.89, 7.8], [7.01, 7.83, 9.49], [5.2, 3.35, 9.51], [1.92, 4.69, 10.19], [3.94, 1.82, 10.35], [0.62, 0.66, 10.37], [6.76, 7.46, 12.96], [3.44, 6.28, 12.97], [5.45, 3.39, 13.15], [2.17, 4.74, 13.76], [0.38, 0.26, 13.85], [7.47, 5.17, 15.44], [5.67, 0.69, 15.53], [2.39, 2.04, 16.14], [7.47, 7.13, 16.32], [4.14, 5.95, 16.33], [7.2, 4.78, 18.94], [3.88, 3.6, 18.94], [5.9, 0.7, 19.12], [2.61, 2.05, 19.73], [3.88, 5.56, 19.82], [1.35, 2.49, 21.41], [2.61, 6.0, 21.5], [5.9, 7.35, 22.11], [7.91, 4.45, 22.29], [4.59, 3.27, 22.3], [0.96, 1.89, 24.63], [4.17, 0.6, 25.34], [2.75, 5.96, 25.19], [6.27, 7.54, 26.95], [4.07, 2.77, 25.69], [6.85, 7.81, 29.1], [2.52, 3.33, 27.08], [5.79, 4.46, 27.8], [2.66, 2.91, 29.21], [6.62, 0.91, 27.77], [8.05, 5.41, 41.02], [8.81, 7.4, 39.51], [8.05, 5.41, 38.0], [8.81, 7.4, 36.5], [8.05, 5.41, 34.99], [8.81, 7.4, 33.48], [8.05, 5.41, 31.97], [8.81, 7.4, 30.47], [4.18, 6.74, 41.02], [1.89, 0.75, 39.51], [4.18, 6.74, 38.0], [1.89, 0.75, 36.5], [4.18, 6.74, 34.99], [1.89, 0.75, 33.48], [4.18, 6.74, 31.97], [1.89, 0.75, 30.47], [3.82, 0.08, 41.02], [4.58, 2.08, 39.51], [3.82, 0.08, 38.0], [4.58, 2.08, 36.5], [3.82, 0.08, 34.99], [4.58, 2.08, 33.48], [3.82, 0.08, 31.97], [4.58, 2.08, 30.47], [6.52, 1.41, 41.02], [7.28, 3.41, 39.51], [6.52, 1.41, 38.0], [7.28, 3.41, 36.5], [6.52, 1.41, 34.99], [7.28, 3.41, 33.48], [6.52, 1.41, 31.97], [7.28, 3.41, 30.47], [2.65, 2.74, 41.02], [3.42, 4.74, 39.51], [2.65, 2.74, 38.0], [3.42, 4.74, 36.5], [2.65, 2.74, 34.99], [3.42, 4.74, 33.48], [2.65, 2.74, 31.97], [3.42, 4.74, 30.47], [5.35, 4.08, 41.02], [6.11, 6.07, 39.51], [5.35, 4.08, 38.0], [6.11, 6.07, 36.5], [5.35, 4.08, 34.99], [6.11, 6.07, 33.48], [5.35, 4.08, 31.97], [6.11, 6.07, 30.47]], "relaxed_positions_A": [[3.23, 2.04, 6.99], [6.48, 0.91, 6.98], [5.07, 6.06, 7.29], [8.32, 7.36, 7.84], [6.44, 2.89, 7.8], [7.01, 7.83, 9.49], [5.2, 3.35, 9.51], [1.92, 4.69, 10.19], [3.94, 1.82, 10.35], [0.62, 0.66, 10.37], [6.76, 7.46, 12.96], [3.44, 6.28, 12.97], [5.45, 3.39, 13.15], [2.17, 4.74, 13.76], [0.38, 0.26, 13.85], [7.47, 5.17, 15.44], [5.67, 0.69, 15.53], [2.39, 2.04, 16.14], [7.47, 7.13, 16.32], [4.14, 5.95, 16.33], [7.2, 4.78, 18.94], [3.88, 3.6, 18.94], [5.9, 0.7, 19.12], [2.61, 2.05, 19.73], [3.88, 5.56, 19.82], [1.35, 2.49, 21.41], [2.61, 6.0, 21.5], [5.9, 7.35, 22.11], [7.91, 4.45, 22.29], [4.59, 3.27, 22.3], [0.95, 1.88, 24.64], [4.14, 0.63, 25.29], [2.69, 5.95, 25.22], [6.21, 7.58, 26.92], [4.09, 2.78, 25.7], [6.79, 7.85, 29.11], [2.49, 3.32, 27.07], [5.81, 4.48, 27.86], [2.59, 2.86, 29.2], [6.58, 0.85, 27.77], [7.99, 5.38, 41.02], [8.75, 7.37, 39.51], [7.99, 5.38, 38.0], [8.75, 7.37, 36.5], [7.99, 5.37, 34.96], [8.76, 7.37, 33.48], [7.98, 5.37, 31.95], [8.65, 7.36, 30.54], [4.12, 6.71, 41.02], [1.83, 0.72, 39.51], [4.12, 6.71, 38.0], [1.83, 0.72, 36.5], [4.12, 6.7, 34.98], [1.8, 0.71, 33.48], [4.11, 6.73, 31.87], [1.95, 0.78, 30.4], [3.76, 0.05, 41.02], [4.53, 2.05, 39.51], [3.76, 0.05, 38.0], [4.53, 2.05, 36.5], [3.76, 0.04, 34.97], [4.56, 2.05, 33.49], [3.75, 0.08, 32.0], [4.43, 1.96, 30.33], [6.46, 1.38, 41.02], [7.22, 3.38, 39.51], [6.46, 1.38, 38.0], [7.22, 3.38, 36.5], [6.46, 1.38, 34.99], [7.21, 3.37, 33.47], [6.45, 1.37, 31.85], [7.31, 3.35, 30.56], [2.59, 2.71, 41.02], [3.36, 4.71, 39.51], [2.59, 2.71, 38.0], [3.36, 4.71, 36.5], [2.59, 2.72, 34.97], [3.38, 4.72, 33.47], [2.64, 2.69, 31.99], [3.32, 4.66, 30.52], [5.29, 4.04, 41.02], [6.06, 6.04, 39.51], [5.29, 4.04, 38.0], [6.06, 6.04, 36.5], [5.29, 4.05, 34.98], [6.03, 6.02, 33.48], [5.29, 4.02, 31.85], [6.08, 6.14, 30.56]], "largest_force_eV_per_A": 0.048}, "notes_on_the_results": {"warnings": ["Real FeRh is ferromagnetic only above about 370 K, and an antiferromagnet below that (Barton et al., Sci. Rep. 7, 44397).", "The joined cell has rearranged, moving an atom of P in Rb₂P₃ by 2.6 Å, and another search could end elsewhere.", "The crystals have begun to react or mix, and the values include that. These atoms have lost at least half of their shortest bonds to their own crystal, and are bonded to the other: 2 P of Rb₂P₃ (from P to Rh)."]}, "run_times": ["structure search with the learned potential PET-MAD and D3 (88 atoms): 152 s on 16 vCPUs (AMD EPYC).", "r²SCAN+rVV10 potentials and edges of a bulk crystal in our DFT code (10 atoms): 9 s on 16 vCPUs (Intel Xeon).", "HSE06 band edges of a bulk crystal in our DFT code (10 atoms): 11 s on 16 vCPUs (AMD EPYC).", "r²SCAN+rVV10 relaxation of a slab in our DFT code, 5 runs (40 to 88 atoms): 31 to 3,450 s each on 16 vCPUs (AMD EPYC, Intel Xeon).", "r²SCAN+rVV10 single point of a slab in our DFT code, 2 runs (88 atoms): 181 to 559 s each on 60 vCPUs (AMD EPYC).", "r²SCAN+rVV10 single point of a slab in our DFT code, 3 runs (40 to 48 atoms): 34 to 186 s each on 16 vCPUs (AMD EPYC, Intel Xeon)."]}